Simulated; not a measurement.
{"material": "amorphous SiO₂/largely crystalline HfO₂ with an oxide layer of 50% Sm and 50% Te", "family": "dipole layers between amorphous silica and largely crystalline hafnia", "design": {"dopant": "Sm", "codopant": "Te", "share": 50}, "added_cations_1e14_per_cm2": {"Sm": 3.63, "Te": 3.63}, "method": "Learned potentials made this structure. NEP89 quenched the two films, and PET-MAD relaxed them, and then, with every mass set to 25 u, melted the middle of the stack at 5000 K, held it at 3200 K for 4.5 ps, cooled it to 1400 K in 9 ps and then to 100 K, and relaxed it. r²SCAN in our DFT code at 500 eV (PAW, Γ point, dipole correction) then relaxed it for up to 12 steps, towards 0.12 eV/Å. Atoms tagged 0 stayed where the potentials put them, and those tagged 2 moved as one body. The undoped stacks' and crystalline oxides' values were calculated beforehand in our DFT code, with the same PAW files. A threshold shift is the vacuum step of a blank, which is the same stack with a layer of HfO₂, less this stack's. The learned potential is poor for open 4f shells, so it melted Y in place of Sm, and only the DFT relaxation tells the two apart. There Sm is trivalent, with its 4f electrons held in the core, so their levels are left out of the gap.", "check_against_measurements": "This method missed its check: for six elements, differences between mean shifts were 0.32 V off, where 0.25 was allowed and predicting no change gives 0.44. That supports a large change's direction, and not its size. The other quantities are unchecked. No measured shift was compared for Sm. No measured shift was compared for Te.", "limits": "There is no silicon channel, gate metal or fixed charge, and the layer was put at the interface by hand. The potentials have no explicit long-range electrostatics. PET-MAD's energies favour large dipoles more than r²SCAN's do, so it probably exaggerates differences between layers. The slab's free faces can set its gap. The melt's height is fixed by an assumed volume for each oxide, which the added thickness mostly repeats.", "note": "This is one small glass. Its step scatters from glass to glass by 0.6 to 1.2 V, depending on the layer, so only the mean of many is a prediction. A state's shares are as our DFT code divides it among the atoms, and another division would give other shares.", "caution": "Some of these results are doubtful; see the notes after them.", "zero_of_the_shifts": "The blank only adds HfO₂ to HfO₂, which should shift nothing, yet its vacuum step lies 0.26 ± 0.05 V from that of the stack with no layer, for an unknown cause. So the zero of these shifts is unsure by about that much, and those from the blank were mostly more negative than the measured ones.", "threshold_shift_of_all_cells_V": {"mean": -0.492, "standard_error": 0.078, "cells": 128, "mean_from_the_stack_with_no_layer": -0.228}, "r2SCAN": {"vacuum_step_hafnia_less_silica_eV": -0.611, "slab_gap_eV": 3.742, "highest_filled_state_shares": {"O": 0.95, "Si": 0.0, "Hf": 0.05, "Sm": 0.0, "Te": 0.0}, "lowest_empty_state_shares": {"O": 0.47, "Si": 0.01, "Hf": 0.01, "Sm": 0.04, "Te": 0.47}, "threshold_shift_V": -1.034, "largest_force_left_eV_per_angstrom": 0.066, "dopants": {"Sm": {"effective_coordination_number": 5.38, "oxygen_bond_angstrom": 2.305, "share_of_its_oxygens_on_Si": 0.23, "share_of_its_oxygens_on_Hf": 0.5}, "Te": {"effective_coordination_number": 2.99, "oxygen_bond_angstrom": 1.874, "share_of_its_oxygens_on_Si": 0.08, "share_of_its_oxygens_on_Hf": 0.42}}, "Si_O_Si_bridges": 46, "oxygens_on_one_Si": 4, "O_O_bonds": 0}, "structure_from_the_learned_potentials": {"cell_angstrom": [10.5, 10.5, 30.0], "elements": "O Si Si O O Si Si O O Si O O Si O O O O O Si O O O O O O O O O Si O O Si O O O Si Si O O O Si O O O Si O O Si O O Si Si Si O Si O O O O Si O O Si Si Si O Si Si O O O O O O Hf O Hf Hf O O O O Hf Hf O Hf O O O O O O Hf Hf O O Hf Hf O O Hf O O Hf Hf O O O O Hf Hf O O Hf O O Hf O O O O O Hf O O Hf O Hf O Hf O O O O Hf O O O Hf O O O O Hf O O O Sm Te Te O O Te O Sm O O O O Sm O Te O Sm O O", "tags": "0111010000010110100011110101010100000000111101111010001110010101110110011122112221212211122212112211221222211112112111221212121112222212112211211111111111111111111111", "positions_angstrom": [[0.079, 10.281, 7.831], [8.892, 2.108, 10.881], [7.107, 5.757, 10.962], [1.048, 3.569, 10.024], [1.404, 2.57, 7.627], [6.917, 3.478, 9.221], [5.028, 10.358, 7.195], [2.867, 2.865, 5.517], [10.083, 4.404, 7.851], [9.795, 4.608, 6.239], [2.537, 8.238, 8.599], [8.409, 3.073, 9.714], [1.362, 2.436, 6.006], [9.176, 9.06, 11.931], [5.057, 0.477, 11.277], [9.0, 10.304, 5.672], [8.167, 6.961, 10.685], [5.268, 10.115, 8.774], [1.043, 3.939, 8.427], [8.203, 4.44, 5.888], [8.758, 9.119, 9.308], [5.738, 6.421, 11.561], [1.805, 2.307, 12.343], [0.777, 9.03, 10.348], [4.459, 1.349, 6.892], [0.851, 10.342, 12.744], [0.972, 0.906, 5.615], [4.327, 8.379, 10.571], [0.024, 10.211, 6.194], [0.849, 1.698, 14.776], [4.045, 9.175, 6.662], [5.925, 1.83, 11.554], [6.815, 3.069, 7.671], [0.403, 8.743, 5.672], [2.076, 5.134, 8.032], [9.358, 0.05, 8.883], [3.682, 5.298, 8.254], [0.218, 3.483, 5.479], [10.279, 6.094, 5.789], [7.656, 1.917, 5.552], [4.294, 6.783, 10.954], [0.781, 7.632, 12.596], [7.673, 4.763, 12.052], [3.066, 0.517, 13.951], [0.621, 7.326, 6.412], [3.963, 5.658, 9.814], [7.614, 1.588, 11.76], [5.304, 9.662, 10.337], [6.745, 9.184, 10.88], [2.228, 7.192, 6.202], [0.311, 9.061, 11.927], [4.264, 2.882, 6.363], [7.805, 0.562, 6.417], [8.265, 0.832, 7.962], [0.876, 3.433, 11.638], [5.848, 2.672, 10.152], [6.773, 5.063, 9.515], [6.435, 10.212, 6.413], [4.238, 3.925, 7.62], [1.531, 6.398, 11.835], [4.31, 6.599, 7.5], [1.188, 6.53, 10.252], [3.308, 7.849, 7.211], [1.592, 1.121, 13.49], [1.125, 7.834, 9.272], [9.731, 0.91, 10.198], [7.058, 3.302, 6.1], [8.203, 8.563, 10.714], [3.127, 6.586, 12.07], [5.545, 3.432, 5.484], [0.199, 7.421, 7.997], [9.831, 2.897, 11.959], [1.703, 7.269, 20.655], [7.964, 1.815, 15.111], [4.206, 3.74, 22.995], [0.324, 3.743, 24.47], [5.811, 8.894, 20.389], [3.137, 7.238, 19.183], [5.621, 5.495, 22.513], [3.091, 5.49, 22.707], [2.765, 0.239, 24.518], [4.514, 5.479, 19.003], [6.869, 1.989, 24.096], [0.63, 5.536, 20.365], [8.343, 5.49, 22.708], [6.87, 8.988, 24.096], [1.776, 0.29, 20.583], [9.498, 8.96, 18.969], [7.005, 3.686, 20.629], [8.015, 7.238, 24.52], [5.574, 3.743, 24.468], [5.618, 1.993, 22.51], [3.277, 3.798, 19.122], [1.62, 8.987, 24.097], [4.456, 2.008, 18.938], [9.722, 3.831, 20.715], [1.62, 5.489, 24.098], [4.207, 7.24, 22.997], [3.612, 7.116, 17.03], [9.874, 5.894, 18.744], [1.62, 1.989, 24.096], [0.324, 0.243, 24.469], [4.474, 0.204, 20.811], [9.457, 3.74, 22.996], [9.456, 7.241, 22.996], [0.323, 7.244, 24.472], [0.369, 1.994, 22.512], [9.84, 1.896, 18.924], [9.714, 0.256, 20.82], [8.356, 7.226, 19.355], [5.911, 5.407, 20.426], [3.092, 8.989, 22.708], [3.277, 3.991, 16.97], [8.488, 3.715, 19.059], [8.015, 0.238, 24.518], [1.768, 3.718, 20.544], [8.514, 0.309, 18.927], [4.487, 3.723, 20.859], [2.765, 7.237, 24.52], [3.092, 1.992, 22.707], [7.0, 7.184, 20.853], [8.342, 8.99, 22.708], [3.212, 0.253, 19.097], [2.766, 3.739, 24.521], [2.0, 5.53, 18.826], [9.456, 0.241, 22.995], [4.431, 9.018, 18.866], [5.9, 1.958, 20.338], [7.333, 2.086, 18.76], [4.205, 0.24, 22.995], [5.573, 0.244, 24.468], [0.371, 5.494, 22.513], [8.342, 1.991, 22.706], [5.573, 7.243, 24.471], [0.547, 9.024, 20.359], [0.37, 8.993, 22.512], [9.718, 7.24, 20.909], [8.913, 7.551, 15.84], [6.87, 5.489, 24.097], [5.62, 8.993, 22.513], [4.42, 7.289, 20.831], [6.833, 8.338, 18.628], [8.016, 3.739, 24.52], [0.671, 1.977, 20.424], [1.931, 1.964, 18.583], [3.716, 0.083, 16.85], [5.522, 10.093, 14.934], [5.448, 8.75, 16.895], [7.699, 6.927, 14.536], [3.323, 5.57, 15.932], [5.64, 2.574, 12.937], [6.991, 0.1, 20.283], [8.271, 0.045, 15.589], [1.472, 5.703, 15.703], [7.63, 3.332, 13.603], [1.074, 4.908, 12.307], [7.374, 5.45, 18.862], [7.176, 10.333, 17.113], [6.152, 7.114, 15.544], [0.45, 2.126, 16.895], [9.631, 0.38, 16.874], [4.362, 0.999, 15.304], [1.949, 9.008, 18.834], [10.017, 5.722, 16.556], [9.543, 3.745, 17.174], [8.192, 5.125, 14.934]]}, "structure_after_r2SCAN": {"cell_angstrom": [10.5, 10.5, 30.0], "elements": "O Si Si O O Si Si O O Si O O Si O O O O O Si O O O O O O O O O Si O O Si O O O Si Si O O O Si O O O Si O O Si O O Si Si Si O Si O O O O Si O O Si Si Si O Si Si O O O O O O Hf O Hf Hf O O O O Hf Hf O Hf O O O O O O Hf Hf O O Hf Hf O O Hf O O Hf Hf O O O O Hf Hf O O Hf O O Hf O O O O O Hf O O Hf O Hf O Hf O O O O Hf O O O Hf O O O O Hf O O O Sm Te Te O O Te O Sm O O O O Sm O Te O Sm O O", "tags": "0111010000010110100011110101010100000000111101111010001110010101110110011122112221212211122212112211221222211112112111221212121112222212112211211111111111111111111111", "positions_angstrom": [[0.079, 10.281, 7.831], [8.884, 2.088, 10.834], [7.098, 5.732, 10.942], [1.002, 3.577, 9.995], [1.404, 2.57, 7.627], [6.905, 3.478, 9.22], [5.028, 10.358, 7.195], [2.867, 2.865, 5.517], [10.083, 4.404, 7.851], [9.795, 4.608, 6.239], [2.537, 8.238, 8.599], [8.404, 3.076, 9.689], [1.362, 2.436, 6.006], [9.152, 9.027, 11.907], [5.026, 0.454, 11.246], [9.0, 10.304, 5.672], [8.159, 6.937, 10.651], [5.268, 10.115, 8.774], [1.043, 3.939, 8.427], [8.203, 4.44, 5.888], [8.724, 9.132, 9.298], [5.739, 6.408, 11.547], [1.832, 2.273, 12.15], [0.731, 8.989, 10.302], [4.459, 1.349, 6.892], [0.855, 10.302, 12.612], [0.972, 0.906, 5.615], [4.298, 8.349, 10.562], [0.024, 10.211, 6.194], [0.703, 1.726, 14.459], [4.045, 9.175, 6.662], [5.914, 1.791, 11.521], [6.815, 3.069, 7.671], [0.403, 8.743, 5.672], [2.076, 5.134, 8.032], [9.358, 0.05, 8.883], [3.682, 5.298, 8.254], [0.218, 3.483, 5.479], [10.279, 6.094, 5.789], [7.656, 1.917, 5.552], [4.287, 6.757, 10.963], [0.76, 7.598, 12.565], [7.65, 4.71, 12.009], [3.021, 0.546, 13.806], [0.621, 7.326, 6.412], [3.956, 5.64, 9.813], [7.601, 1.506, 11.652], [5.277, 9.632, 10.332], [6.712, 9.137, 10.873], [2.228, 7.192, 6.202], [0.284, 9.009, 11.877], [4.264, 2.882, 6.363], [7.805, 0.562, 6.417], [8.265, 0.832, 7.962], [0.847, 3.419, 11.595], [5.834, 2.665, 10.137], [6.752, 5.064, 9.482], [6.435, 10.212, 6.413], [4.238, 3.925, 7.62], [1.527, 6.361, 11.831], [4.31, 6.599, 7.5], [1.225, 6.504, 10.239], [3.308, 7.849, 7.211], [1.569, 1.108, 13.293], [1.134, 7.801, 9.263], [9.77, 0.919, 10.17], [7.058, 3.302, 6.1], [8.175, 8.538, 10.692], [3.124, 6.536, 12.083], [5.545, 3.432, 5.484], [0.199, 7.421, 7.997], [9.809, 2.868, 11.933], [1.389, 6.924, 20.351], [8.099, 1.48, 15.023], [3.863, 3.42, 22.712], [-0.019, 3.423, 24.187], [5.446, 8.592, 20.115], [2.793, 6.915, 18.864], [5.278, 5.175, 22.229], [2.749, 5.17, 22.424], [2.423, -0.081, 24.235], [4.087, 5.153, 18.725], [6.526, 1.669, 23.813], [0.286, 5.215, 20.116], [8.0, 5.17, 22.425], [6.527, 8.669, 23.813], [1.425, -0.04, 20.29], [9.147, 8.631, 18.739], [6.661, 3.403, 20.361], [7.672, 6.918, 24.236], [5.232, 3.423, 24.184], [5.276, 1.673, 22.227], [2.919, 3.443, 18.818], [1.278, 8.668, 23.814], [4.124, 1.699, 18.638], [9.386, 3.478, 20.463], [1.277, 5.169, 23.815], [3.864, 6.92, 22.714], [3.376, 6.754, 16.703], [9.426, 5.488, 18.628], [1.277, 1.669, 23.813], [-0.018, -0.077, 24.186], [4.125, -0.116, 20.51], [9.115, 3.42, 22.713], [9.114, 6.922, 22.713], [-0.019, 6.924, 24.189], [0.027, 1.674, 22.229], [9.469, 1.586, 18.649], [9.384, -0.053, 20.546], [7.983, 6.913, 19.118], [5.529, 5.104, 20.14], [2.75, 8.669, 22.425], [2.948, 3.63, 16.673], [8.15, 3.447, 18.797], [7.673, -0.081, 24.235], [1.426, 3.439, 20.228], [8.17, -0.008, 18.721], [4.142, 3.393, 20.556], [2.422, 6.917, 24.237], [2.749, 1.672, 22.424], [6.645, 6.881, 20.597], [7.999, 8.671, 22.424], [2.866, -0.075, 18.824], [2.423, 3.419, 24.238], [1.521, 5.26, 18.379], [9.113, -0.079, 22.711], [4.064, 8.683, 18.574], [5.563, 1.674, 20.057], [6.99, 1.794, 18.5], [3.862, -0.079, 22.712], [5.231, -0.076, 24.185], [0.028, 5.174, 22.23], [8.0, 1.671, 22.423], [5.231, 6.923, 24.188], [0.211, 8.692, 20.083], [0.028, 8.673, 22.229], [9.391, 6.939, 20.645], [8.835, 7.391, 15.82], [6.528, 5.169, 23.814], [5.278, 8.673, 22.23], [4.08, 6.96, 20.524], [6.502, 8.079, 18.384], [7.673, 3.419, 24.237], [0.314, 1.664, 20.144], [1.605, 1.654, 18.354], [3.435, -0.154, 16.578], [5.369, 9.978, 14.732], [5.179, 8.446, 16.573], [7.776, 6.766, 14.396], [3.212, 5.18, 15.626], [5.664, 2.494, 12.927], [6.645, -0.199, 20.037], [8.168, -0.342, 15.388], [1.435, 5.403, 15.194], [7.737, 3.176, 13.617], [1.036, 4.879, 12.273], [6.951, 5.157, 18.585], [7.016, 10.049, 16.865], [6.129, 6.849, 15.223], [0.136, 1.837, 16.592], [9.566, -0.142, 16.612], [4.261, 0.87, 15.218], [1.584, 8.669, 18.525], [10.113, 5.536, 16.5], [9.285, 3.537, 16.951], [8.304, 5.008, 14.835]]}, "notes_on_the_results": {"known_limit": "Where our DFT code holds a lanthanide's 4f shell in the core, it uses pslibrary's PAW files with an added f projector. That projector was set by agreement with VASP, so a repeat in VASP isn't wholly independent. "}, "run_times": ["melt and quench of 2 cells with the learned potential PET-MAD, 64 runs (166 atoms): 2,149 to 7,914 s each on 4 vCPUs (AMD EPYC, Intel Xeon).", "r²SCAN relaxation in our DFT code, 128 runs (166 atoms): 129 to 959 s each on 16 vCPUs (AMD EPYC, Intel Xeon).", "HSE06 single point in our DFT code, 4 runs (166 atoms): 522 to 1,186 s each on 16 vCPUs (AMD EPYC, Intel Xeon)."]}